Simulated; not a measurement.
{"formula": "Y2ZrO5", "space_group": "Pnma", "property": "effective masses", "method": {"name": "r²SCAN without spin–orbit coupling or phonons, as the bare bands' conductivity masses, averaged over each edge's carriers at 300 K", "program": "The DFT code and BoltzTraP2 26.3.1", "known_error": "In our tests against HSE06 with spin–orbit coupling, r²SCAN's mean masses were 8% off for the electrons of 12 semiconductors and 13% off for the holes of nine, which were mostly too light."}, "notes": ["A carrier's mass is the harmonic mean over directions.", "The distance to the next band is the least at one k-point, among the states within 0.1 eV of the edge.", "The remaining notes are on the crystal's structure and ground state.", "The gap in r²SCAN is typically 20 to 30% too narrow, by our tests."], "structure": {"cell": {"a": 9.63, "b": 6.559, "c": 5.972}, "sites": [["Y", "8d", 0.1747, 0.0015, 0.0176], ["Zr", "4c", 0.0055, 0.25, 0.5611], ["O", "4c", 0.004, 0.25, 0.9421], ["O", "4c", 0.1843, 0.25, 0.3331], ["O", "4c", 0.2926, 0.25, 0.8117], ["O", "8d", 0.0949, 0.5283, 0.6538]], "relaxed_in": "r²SCAN", "starting_structure": "a calculated one from the Alexandria database"}, "values": {"electron_mass_mₑ": 0.79, "electron_masses_by_direction_mₑ": {"along b": 0.64, "along a": 0.85, "along c": 0.97}, "electron_density_of_states_mass_mₑ": 0.79, "effective_density_of_conduction_states_at_300_K_per_cm3": 1.8e+19, "conduction_bottom_at": "Γ", "distance_to_the_next_conduction_band_eV": 0.73, "hole_mass_mₑ": 1.5, "hole_masses_by_direction_mₑ": {"along c": 1.1, "along a": 1.7, "along b": 1.9}, "hole_density_of_states_mass_mₑ": 1.4, "effective_density_of_valence_states_at_300_K_per_cm3": 4.1e+19, "valence_top_at": "Γ", "distance_to_the_next_valence_band_eV": 0.09}, "ground_state": {"method": "r²SCAN", "program": "dft", "energy_above_hull_meV_per_atom": 30, "magnetic_order": "none"}, "run_times": {"this_property": ["r²SCAN single point with band energies, 6 runs (32 atoms, 24 k-points): from 7 s (bands at 19 k-points) to 33 s (bands at 320 k-points) on 16 vCPUs (AMD EPYC), summing to 2.1 min.", "BoltzTraP2, band interpolation and Boltzmann transport (32 atoms, 7 bands, 481 irreducible k-points): 10 s on 4 vCPUs (Intel Xeon).", "Together these used 35 vCPU-minutes."]}}